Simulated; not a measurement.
{"formula": "PdCu2Zn2", "space_group": "Immm", "property": "electric field gradients and quadrupole couplings", "method": {"name": "r²SCAN", "program": "our DFT code", "known_error": "In our tests on 74 crystals, 83 quadrupole couplings of various elements lay typically 10% from the measured ones, and within 25% four times in five, though small ones can be far off."}, "notes": ["The gradients are for atoms at rest. Vzz is the tensor's principal value of largest size. A coupling is the size of eQVzz/h, for the isotope's tabulated quadrupole moment Q (Stone, IAEA, INDC(NDS)-0833, 2021).", "The gradient at Pd is what is left of large parts that cancel. In our repeats of gradients over 0.3 × 10²¹ V/m² that passed our other checks, our DFT code's and VASP's sizes differed by over a quarter at 3 of 36 sites of Pd and 12 of 55 of Pt."], "caution": "Some of these results are doubtful; see the notes after them.", "structure": {"cell": {"a": 2.682, "b": 4.086, "c": 11.869}, "sites": [["Pd", "2a", 0, 0, 0], ["Cu", "4j", 0.5, 0, 0.2146], ["Zn", "4i", 0, 0, 0.3971]], "relaxed_in": "r²SCAN", "starting_structure": "a calculated one from the Alexandria database"}, "values": {"sites": {"Pd": {"Vzz_1e21_V_per_m2": -8.26, "asymmetry": 0.31, "isotope": "105Pd", "quadrupole_coupling_size_MHz": 132, "highest_NQR_line_MHz": 38.8}, "Cu": {"Vzz_1e21_V_per_m2": 0.81, "asymmetry": 0.13, "Vzz_axis": "along c", "isotope": "63Cu", "quadrupole_coupling_size_MHz": 4.28, "highest_NQR_line_MHz": 2.15}, "Zn": {"Vzz_1e21_V_per_m2": 4.05, "asymmetry": 0.0, "isotope": "67Zn", "quadrupole_coupling_size_MHz": 12.0, "highest_NQR_line_MHz": 3.59}}}, "ground_state": {"method": "r²SCAN", "program": "our DFT code", "energy_above_hull_meV_per_atom": 88, "magnetic_order": "none"}, "notes_on_the_results": {"notes": ["At Cu, a coarser mesh of k-points changes the gradient by 5%.", "By Löwdin's projections, Cu's d orbitals hold 9.81 electrons, and dxy + dx²−y² − (dxz + dyz)/2 − dz² is 0.00, with z along the axis of Vzz. These counts move charge from anions to cations, so they compare only between sites with like neighbours, and to about 0.03 electron. A positive imbalance makes Vzz more positive, but uneven p orbitals, which aren't counted, often outweigh it.", "At Pd and Zn, a coarser mesh of k-points may change the gradient by up to a quarter, or by 0.04 × 10²¹ V/m² where it is small.", "The remaining notes are on the crystal's structure and ground state.", "The crystal's relaxation began in space group C2/m with 5 atoms in the primitive cell, and ended within 0.03 Å of the higher symmetry of space group Immm."]}, "run_times": {"this_property": ["Our DFT code, r²SCAN single point with electric field gradients, 2 runs (5 atoms): 8 s (3,040 k-points) and 30 s (6,000 k-points) on 16 vCPUs (AMD EPYC).", "Our DFT code, r²SCAN single point (5 atoms, 1,296 k-points): 34 s on 4 vCPUs (AMD EPYC).", "Together these used 12 vCPU-minutes."]}}